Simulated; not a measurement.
{"formula": "Rb2Th(SH)2S2", "space_group": "C2/m", "property": "electric field gradients and quadrupole couplings", "method": {"name": "r²SCAN+rVV10", "program": "dft", "known_error": "In our tests on 74 crystals, 83 quadrupole couplings of various elements lay typically 10% from the measured ones, and within 25% four times in five, though small ones can be far off."}, "notes": ["The gradients are for atoms at rest. Vzz is the tensor's principal value of largest size. A coupling is the size of eQVzz/h, for the isotope's tabulated quadrupole moment Q (Stone, IAEA, INDC(NDS)-0833, 2021). A site's number counts its element's sites in the structure's order.", "Spin–orbit coupling is left out, which can move the gradients at and beside Th. In our tests it moved some heavy elements' by next to nothing, and Bi's in Bi₂Se₃ by over half.", "We haven't compared a gradient at Th with measurement, so the known error doesn't cover it.", "Our tests had no ²H.", "The remaining notes are on the crystal's structure and ground state.", "The gap in r²SCAN+rVV10 is typically 20 to 30% too narrow, by our tests."], "caution": "Some of these results are doubtful; see the notes after them.", "values": {"sites": {"Rb": {"Vzz_1e21_V_per_m2": 2.03, "asymmetry": 0.96, "Vzz_axis": "towards a neighbouring S", "isotope": "87Rb", "quadrupole_coupling_size_MHz": 6.55, "highest_NQR_line_MHz": 3.74}, "Th": {"Vzz_1e21_V_per_m2": -23.1, "asymmetry": 0.35, "isotope": "229Th", "quadrupole_coupling_size_MHz": 1734, "highest_NQR_line_MHz": 508}, "H": {"Vzz_1e21_V_per_m2": 2.24, "asymmetry": 0.03, "isotope": "2H", "quadrupole_coupling_size_MHz": 0.155, "highest_NQR_line_MHz": 0.117}, "S1": {"Vzz_1e21_V_per_m2": 18.5, "asymmetry": 0.27, "isotope": "33S", "quadrupole_coupling_size_MHz": 31.0, "highest_NQR_line_MHz": 15.7}, "S2": {"Vzz_1e21_V_per_m2": -0.85, "asymmetry": 0.65, "isotope": "33S", "quadrupole_coupling_size_MHz": 1.43, "highest_NQR_line_MHz": 0.764}}}, "structure": {"cell": {"a": 15.443, "b": 4.105, "c": 7.718, "beta": 110}, "sites": [["Rb", "4i", 0.1344, 0, 0.5791], ["Th", "2a", 0, 0, 0], ["H", "4i", 0.2285, 0, 0.0546], ["S", "4i", 0.1956, 0, 0.1953], ["S", "4i", 0.4859, 0, 0.2309]], "relaxed_in": "r²SCAN+rVV10", "starting_structure": "a calculated one from the Alexandria database"}, "ground_state": {"method": "r²SCAN+rVV10", "program": "dft", "energy_above_hull_meV_per_atom": 70, "magnetic_order": "none"}, "notes_on_the_results": {"notes": ["Where the asymmetry is near 1, Vzz's sign and axis say little."]}, "run_times": {"this_property": ["r²SCAN+rVV10 single point with electric field gradients (9 atoms, 200 k-points): 9 s on 16 vCPUs (Intel Xeon)."]}}